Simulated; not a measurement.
{"formula": "Sc4C2TeSe", "space_group": "P-6m2", "property": "Bader charges", "method": {"name": "r²SCAN, with Bader's analysis of the density", "program": "our DFT code", "known_error": "In our tests on over 100 crystals, our DFT code's and VASP's mean charges of an element differed by 0.01 e in the median, and by about 0.3 e at most, in perchlorates, where our DFT code's match a calculation with all the electrons."}, "notes": ["Sites are numbered by element in the order of the structure's list, and are given only where an element's atoms differ by 0.05 e or more.", "A Bader charge is not an oxidation state: in a salt it's usually smaller, and in an alloy it also counts how the atoms share the space.", "Our own script averages the atoms' charges, and gives any maximum of the density on a bond between two like atoms of a non-metal or metalloid to those atoms.", "Electrons between the atoms, as in an electride, count as an atom's unless the density has a maximum there.", "The values leave out spin–orbit coupling."], "structure": {"cell": {"a": 3.535, "c": 12.774}, "sites": [["Sc", "2g", 0, 0, 0.3555], ["Sc", "2h", "1/3", "2/3", 0.1689], ["C", "2i", "2/3", "1/3", 0.2594], ["Te", "1a", 0, 0, 0], ["Se", "1d", "1/3", "2/3", 0.5]], "relaxed_in": "r²SCAN", "starting_structure": "a calculated one from the Open Quantum Materials Database"}, "values": {"mean_charges_e": {"Sc": 1.72, "C": -2.21, "Te": -1.11, "Se": -1.34}, "charges_of_unlike_sites_e": {"Sc1": 1.75, "Sc2": 1.69}, "mean_basin_volumes_Å3": {"Sc": 10.3, "C": 19.3, "Te": 31.6, "Se": 26.7}}, "ground_state": {"method": "r²SCAN", "program": "our DFT code", "energy_above_hull_meV_per_atom": 0, "magnetic_order": "none"}, "run_times": {"this_property": ["Our DFT code, r²SCAN single point with Bader charges (8 atoms, 784 k-points): 25 s on 4 vCPUs (AMD EPYC)."]}}